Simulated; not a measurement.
{"formula": "BaAg2PbCl6", "space_group": "R3", "property": "spin–orbit splittings at the band edges", "method": {"name": "r²SCAN with spin–orbit coupling", "program": "dft", "known_error": "In our tests on 11 semiconductors with no atom heavier than tellurium, r²SCAN's split-off energies were typically 5% under the measured ones (in Carrier and Wei, arXiv:cond-mat/0403409), while its gaps are usually too narrow, and its spin splittings have had only one test against measurement (Sakano et al., arXiv:1205.3005)."}, "notes": ["The bands, and so the gap, were made self-consistent with spin–orbit coupling, with no atom moved.", "The ground state's gap with the coupling is from another run, whose band edges were sought in another way.", "Coordinates of k are in the reciprocal axes of the conventional cell.", "The remaining notes are on the crystal's structure and ground state.", "r²SCAN+rVV10 puts Cu's and Ag's filled d levels too high, so such a compound's gap is typically 1 to 2 eV too narrow, and can close.", "With spin–orbit coupling a gap in r²SCAN+rVV10 is usually too narrow, so it needn't be nearer the real one than the gap without."], "structure": {"cell": {"a": 7.344, "c": 17.761}, "sites": [["Ag", "3a", 0, 0, 0], ["Ag", "3a", 0, 0, 0.4912], ["Ba", "3a", 0, 0, 0.2219], ["Pb", "3a", 0, 0, 0.7091], ["Cl", "9b", 0.0155, 0.6296, 0.7623], ["Cl", "9b", 0.0232, 0.4118, 0.2656]], "relaxed_in": "r²SCAN+rVV10", "starting_structure": "a calculated one from the Alexandria database"}, "values": {"r²SCAN_gap_without_the_coupling_eV": 3.07, "r²SCAN_gap_with_the_coupling_eV": 2.52, "valence_top_at": "near k = (0, 0, 0.04)", "conduction_bottom_at": "near k = (0, 0.08, 1.5)", "valence_spin_splitting_meV": 3, "valence_spin_splitting_coefficient_α_eV_Å": 0.09, "conduction_spin_splitting_meV": 47, "conduction_spin_splitting_coefficient_α_eV_Å": 0.3}, "ground_state": {"method": "r²SCAN+rVV10", "program": "dft", "energy_above_hull_meV_per_atom": 70, "magnetic_order": "none"}, "notes_on_the_results": {"notes": ["Without the coupling, the conduction edge at the zone-boundary point k = (0, 0, 1.5) has three levels within 1.18 eV. With it, the second pair of levels there lies 1.45 eV higher than the first, and the third 2.07 eV higher. The closest fit to one threefold level has a split-off energy of 1.41 eV. That doesn't count as a value, since levels so far apart may be unrelated, and fit by chance.", "Without the coupling, the valence edge isn't a threefold level that lies clear of the other bands, so it gets no split-off energy.", "Spins at the valence edge: the band's two branches lie 2.8 meV apart. The edge lies 0.015 Å⁻¹ from Γ, where time reversal makes them meet, and under 1 meV higher than the band there. Near Γ they part by 2αk, with a linear coefficient α of 0.09 eV Å along [0 0 1] and 0.07 across it. The spins keep mostly to one axis, along [0 0 1]. Their component along it makes up 100% of their squared length, with each direction of k weighted by its splitting squared. But the spin–orbit field that splits the branches keeps less to one axis than the spins do, since they follow it more fully along some axes than along others. The field's share, which is the largest α² over the sum of α² along α's three principal axes, is 49%, and counts as the overall share. Rashba's pattern makes up 0% of the spins' squared length, with the same weights.", "Spins at the conduction edge: the band's two branches lie 47 meV apart. The edge lies 0.082 Å⁻¹ from the zone-boundary point k = (0, 0, 1.5), where time reversal makes them meet, and 9.3 meV lower than the band there. Near that point they part by 2αk, with a linear coefficient α of 0.30 eV Å across [0 0 1] and 0.09 along it. The spins mix Rashba's pattern with a radial one. Their component along any one axis makes up at most 49% of their squared length, with each direction of k weighted by its splitting squared. Rashba's pattern makes up 74% of the spins' squared length, with the same weights."]}, "run_times": {"this_property": ["r²SCAN single point, 2 runs (10 atoms): 19 s (50 k-points) and 29 s (5×5×5 k-mesh) on 4 vCPUs (Intel Xeon).", "r²SCAN single point with band energies, 2 runs (10 atoms, 50 k-points): 18 s (bands at 6 k-points) and 44 s (bands at 41 k-points) on 4 vCPUs (Intel Xeon).", "r²SCAN+SOC single point with band energies (10 atoms, 50 k-points, with a search for the band edges over many further k-points): 41 s on 16 vCPUs (Intel Xeon).", "Together these used 18 vCPU-minutes."]}}